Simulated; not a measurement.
{"formula": "LaBi6O4(PO4)4", "space_group": "P-1", "property": "relaxed structure and formation energy", "method": {"name": "r²SCAN", "program": "dft", "known_error": "On oxides and halides in our tests, it missed measured formation enthalpies by 0.07 eV per atom and volumes by 1% on average. Its competing phases and elements may have used any of our builds. Put on one zero, their energies agreed within 0.13 meV per atom in nine of ten, but about one magnetic run in fifty ended in another state."}, "notes": ["A learned potential took the relaxation's first steps, and DFT finished it. No distortion of lower symmetry was looked for, except any that an order of spins or orbitals brings, so the crystal may be unstable against one.", "The values with spin–orbit coupling rest on a further run, with no atom moved and the spins started along c. All the others leave it out. In our tests on four compounds of Pb, formation energies lay 0.12 eV per atom below measured enthalpies on average without the coupling, and 0.03 below with it.", "Without spin–orbit coupling, which lowers free atoms of Tl, Pb, Bi and Po, the cohesive energy is too high.", "A label such as Bi1 counts that element's sites, in the structure's order.", "Our list of phases has no other structure of this formula, so none was compared.", "Its gap is called direct or indirect in the zone of the magnetic cell, which is twice as large as the crystal's primitive cell and folds its bands.", "With spin–orbit coupling a gap in r²SCAN is usually too narrow, so it needn't be nearer the real one than the gap without.", "r²SCAN can choose the wrong magnetic order, or give one to a crystal that really has none."], "caution": "Some of these results are doubtful; see the notes after them.", "values": {"formation_energy_eV_per_atom": -2.106, "energy_above_hull_meV_per_atom": 27, "cohesive_energy_eV_per_atom": 4.94, "band_gap_eV": 0.8, "gap_is_direct": false, "least_direct_gap_eV": 0.82, "density_g_per_cm3": 7.06, "volume_Å3_per_atom": 13.94, "magnetic_order": "antiferromagnetic", "kind_of_order_is_decided_in_this_method": true, "net_moment_μB_per_formula_unit": 0.0, "formation_energy_with_spin_orbit_eV_per_atom": -2.018, "band_gap_with_spin_orbit_eV": 0.58, "dimensions_of_bonding": 3, "is_polar": false, "nearest_neighbours_Å": {"P–O": 1.53, "Bi–O": 2.18, "La–O": 2.48}, "neighbours": {"La": "8 O at 2.48 to 2.61 Å [distorted LaO₈ cube; 2 more O at 3.17 Å]", "Bi1": "6 O at 2.31 to 2.72 Å", "Bi2": "7 O at 2.18 to 3.01 Å [1 more O at 3.13 Å]", "Bi3": "8 O at 2.24 to 2.93 Å", "P1 and P2": "4 O at 1.53 to 1.56 Å", "O1, O4, O8 and O10": "1 P at 1.53 to 1.55 Å and 2 Bi (1 at 2.31 to 2.39 and 1 at 2.71 to 2.93 Å)", "O2 and O7": "1 P at 1.54 to 1.55 Å, 1 La at 2.48 to 2.61 Å and 1 Bi at 2.45 to 2.50 Å", "O3": "1 P at 1.56 Å, 2 Bi at 2.44 and 3.01 Å and 1 La at 2.57 Å", "O5": "1 P at 1.55 Å and 2 Bi at 2.50 and 2.62 Å", "O6": "3 Bi (1 at 2.24, 1 at 2.29 and 1 at 2.39 Å) and 1 La at 2.54 Å", "O9": "4 Bi at 2.18 to 2.50 Å"}, "shortest_distances_of_other_pairs_Å": {"Bi–P": 3.37, "Bi–Bi": 3.44, "La–Bi": 3.89}, "lowest_mixture_of_other_formulas": [{"formula": "Bi3O3(PO4)", "space_group": "C2/m", "share_of_atoms": 0.473, "formation_energy_eV_per_atom": -1.736, "structure_is_by_analogy": true}, {"formula": "BiPO4", "space_group": "P2_1/c", "share_of_atoms": 0.323, "formation_energy_eV_per_atom": -2.089, "structure_is_from": "the Materials Project"}, {"formula": "LaPO4", "space_group": "P2_1/c", "share_of_atoms": 0.194, "formation_energy_eV_per_atom": -3.298, "structure_is_from": "the Materials Project"}, {"formula": "Bi", "share_of_atoms": 0.011}], "energy_above_that_mixture_meV_per_atom": 27}, "structure": {"cell": {"a": 6.983, "b": 7.673, "c": 9.196, "alpha": 106.37, "beta": 95.29, "gamma": 110.69}, "sites": [["La", "1a", 0, 0, 0], ["Bi", "2i", 0.172, 0.6916, 0.6585], ["Bi", "2i", 0.3421, 0.1337, 0.5102], ["Bi", "2i", 0.443, 0.804, 0.0865], ["P", "2i", 0.0458, 0.2681, 0.7513], ["P", "2i", 0.3517, 0.396, 0.2583], ["O", "2i", 0.0679, 0.8102, 0.4214], ["O", "2i", 0.1065, 0.8147, 0.1498], ["O", "2i", 0.1375, 0.2548, 0.2762], ["O", "2i", 0.139, 0.4959, 0.8121], ["O", "2i", 0.2156, 0.1826, 0.7583], ["O", "2i", 0.3056, 0.9199, 0.9173], ["O", "2i", 0.3479, 0.3154, 0.0842], ["O", "2i", 0.3668, 0.6092, 0.3085], ["O", "2i", 0.463, 0.985, 0.6413], ["O", "2i", 0.4701, 0.6193, 0.6413]], "relaxed_in": "r²SCAN", "before_relaxation": {"source": "a guess, made by putting other elements into another crystal's structure, and relaxing or resizing it with learned potentials", "space_group": "P-1", "cell": {"a": 7.009, "b": 7.671, "c": 9.251, "alpha": 107.11, "beta": 93.41, "gamma": 112.35}, "sites": [["La", "1a", 0, 0, 0], ["Bi", "2i", 0.1956, 0.6911, 0.6736], ["Bi", "2i", 0.3312, 0.1228, 0.5095], ["Bi", "2i", 0.4338, 0.7918, 0.0872], ["P", "2i", 0.0484, 0.2657, 0.7591], ["P", "2i", 0.3464, 0.3972, 0.2562], ["O", "2i", 0.0547, 0.7915, 0.4103], ["O", "2i", 0.1204, 0.8251, 0.1506], ["O", "2i", 0.1273, 0.2597, 0.2746], ["O", "2i", 0.1562, 0.4956, 0.8324], ["O", "2i", 0.2027, 0.166, 0.7616], ["O", "2i", 0.3109, 0.9057, 0.904], ["O", "2i", 0.3478, 0.3156, 0.0827], ["O", "2i", 0.3767, 0.6166, 0.3068], ["O", "2i", 0.4479, 0.9701, 0.6358], ["O", "2i", 0.4818, 0.6232, 0.6468]]}}, "notes_on_the_results": {"notes": ["The hull is built from a list of measured and predicted phases of these elements, in the same method. Most of those were relaxed by a learned potential and then loosely by DFT, which in a few left the potential's cell as it was. Unlike the crystal, the competing phases and elements weren't searched for opposed orders of spins that no one atom holds, which could lower some of them.", "The formation energy is relative to double hcp La, rhombohedral Bi, black P (measured enthalpies usually start from red P or else from white P, which lies higher) and O₂ molecules.", "The relaxed crystal is itself among the listed phases, one built by analogy with a form of CaBi₆P₄O₂₀.", "Each spin is spread over several atoms or lies between them. The spin density's absolute value adds up to 1.09 μB per formula unit, and the moments within atomic spheres, without their signs, to 0.38. The state that counts as parallel spins has a net moment of 1.00 μB per formula unit.", "Spin–orbit coupling changes the gap by at most a third, and on average narrows the direct gaps by under a third of the least one, so the bands are taken not to be inverted by it. Its band edges weren't searched for again with spin–orbit coupling, so its gap with that may be too wide.", "Where a spin is spread over several atoms, as here, the gap in r²SCAN was typically about half of HSE06's in our tests."]}, "run_times": {"relaxation_and_ground_state": ["The learned potential PET-MAD, first guess at the structure, which DFT may not use (31 atoms): 18 s on 4 vCPUs (Intel Xeon).", "r²SCAN single point, 15 runs: from 13 s (31 atoms, 60 k-points, light settings) to 3.3 min (62 atoms, 120 k-points, spin-polarised) on 16 vCPUs, summing to 20 min.", "r²SCAN single point, 21 runs (spin-polarised, light settings): from 43 s (31 atoms, 18 k-points) to 2.6 min (62 atoms, 9 k-points) on 4 vCPUs (Intel Xeon), summing to 28 min.", "r²SCAN relaxation, 3 runs (31 atoms): from 31 s (100 k-points, 2 steps) to 2.9 min (100 k-points, spin-polarised, 12 steps) on 16 vCPUs (AMD EPYC), summing to 4.0 min.", "r²SCAN single point with band energies, 3 runs (62 atoms, spin-polarised): from 60 s (18 k-points, bands at 14 k-points) to 16 min (48 k-points, bands at 105 k-points) on 16 vCPUs (Intel Xeon), summing to 21 min.", "r²SCAN+SOC single point with band energies (62 atoms, 18 k-points, bands at 14 k-points): 31 min on 16 vCPUs (Intel Xeon).", "Together these used 22 vCPU-hours."]}}